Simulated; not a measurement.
{"formula": "Zr6Ru5Cu", "space_group": "Immm", "property": "relaxed structure and formation energy", "method": {"name": "r²SCAN", "program": "dft", "known_error": "On alloys and other crystals with few anions or none in our tests, it missed measured formation enthalpies by 0.05 eV per atom and volumes by 1.5% on average. Its competing phases and elements may have used any of our builds. Put on one zero, their energies agreed within 0.13 meV per atom in nine of ten, but about one magnetic run in fifty ended in another state."}, "notes": ["A learned potential took the relaxation's first steps, and DFT finished it. No distortion of lower symmetry was looked for, except any that an order of spins or orbitals brings, so the crystal may be unstable against one.", "The hull is built from a list of measured and predicted phases of these elements, in the same method. Most of those were relaxed by a learned potential and then loosely by DFT, which in a few left the potential's cell as it was.", "In our tests the cohesive energies of 22 transition metals missed by 0.4 eV per atom on average, and a compound carries its elements' errors in proportion.", "The states at the Fermi level are averaged over about 0.1 eV.", "A label such as Zr1 counts that element's sites, in the structure's order.", "The formation energy is relative to ω-Zr (lower in r²SCAN than its usual form), hcp Ru and fcc Cu.", "Our list of phases has no other structure of this formula, so none was compared."], "values": {"formation_energy_eV_per_atom": -0.605, "energy_above_hull_meV_per_atom": 22, "cohesive_energy_eV_per_atom": 6.4, "band_gap_eV": 0.0, "states_at_fermi_level_per_eV_per_atom": 0.38, "unenhanced_sommerfeld_coefficient_mJ_per_K2_per_mol_of_atoms": 0.89, "density_g_per_cm3": 8.91, "volume_Å3_per_atom": 17.33, "magnetic_order": "none", "dimensions_of_bonding": 3, "is_polar": false, "nearest_neighbours_Å": {"Zr–Cu": 2.82, "Zr–Ru": 2.82}, "neighbours": {"Zr1": "6 Ru (4 at 2.82 and 2 at 2.83 Å), 2 Cu at 2.82 Å and 6 Zr (1 at 3.24, 1 at 3.25 and 4 at 3.27 Å)", "Zr2": "7 Ru (6 at 2.82 and 1 at 2.83 Å), 1 Cu at 2.83 Å and 6 Zr at 3.24 to 3.27 Å", "Ru1": "8 Zr (4 at 2.82 and 4 at 2.83 Å), 2 Cu at 3.25 Å and 4 Ru at 3.27 Å", "Ru2": "8 Zr at 2.82 Å and 6 Ru (2 at 3.25 and 4 at 3.27 Å)", "Ru3": "8 Zr (6 at 2.82 and 2 at 2.83 Å), 4 Ru (2 at 3.25 and 2 at 3.27 Å) and 2 Cu at 3.27 Å", "Cu": "8 Zr (4 at 2.82 and 4 at 2.83 Å) and 6 Ru (2 at 3.25 and 4 at 3.27 Å)"}, "lowest_mixture_of_other_formulas": [{"formula": "ZrRu", "space_group": "Pm-3m", "share_of_atoms": 0.833, "formation_energy_eV_per_atom": -0.72, "structure_is_from": "the Materials Project"}, {"formula": "Zr7Cu10", "space_group": "Cmce", "share_of_atoms": 0.109, "formation_energy_eV_per_atom": -0.183, "structure_is_from": "the Materials Project"}, {"formula": "Zr2Cu", "space_group": "I4/mmm", "share_of_atoms": 0.058, "formation_energy_eV_per_atom": -0.128, "structure_is_from": "the Materials Project"}], "energy_above_that_mixture_meV_per_atom": 22}, "structure": {"cell": {"a": 4.616, "b": 6.497, "c": 13.871}, "sites": [["Zr", "4g", 0, 0.2495, 0], ["Zr", "8l", 0, 0.2496, 0.333], ["Ru", "2b", 0, 0.5, 0.5], ["Ru", "4i", 0, 0, 0.1666], ["Ru", "4j", 0.5, 0, 0.3332], ["Cu", "2c", 0.5, 0.5, 0]], "relaxed_in": "r²SCAN", "before_relaxation": {"source": "a calculated one from the Alexandria database", "space_group": "Immm", "cell": {"a": 4.655, "b": 6.529, "c": 13.959}, "sites": [["Zr", "4g", 0, 0.2494, 0], ["Zr", "8l", 0, 0.2498, 0.3329], ["Ru", "2b", 0, 0.5, 0.5], ["Ru", "4i", 0, 0, 0.1665], ["Ru", "4j", 0.5, 0, 0.3334], ["Cu", "2c", 0.5, 0.5, 0]]}}, "notes_on_the_results": {"notes": ["No lower state came from starting with parallel spins."]}, "run_times": {"relaxation_and_ground_state": ["The learned potential PET-MAD, first guess at the structure, which DFT may not use (12 atoms): 12 s on 4 vCPUs (Intel Xeon).", "r²SCAN single point, 4 runs (12 atoms): from 10 s (160 k-points, light settings) to 22 s (48 k-points, spin-polarised) on 4 vCPUs (AMD EPYC), summing to 70 s.", "r²SCAN single point (12 atoms, 480 k-points): 13 s on 16 vCPUs (AMD EPYC).", "r²SCAN relaxation (12 atoms, 200 k-points, 5 steps): 13 s on 16 vCPUs (AMD EPYC).", "r²SCAN single point with band energies (12 atoms, 240 k-points, bands at 175 k-points): 16 s on 16 vCPUs (AMD EPYC).", "Together these used 17 vCPU-minutes."]}}